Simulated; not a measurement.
{"formula": "Ca2MnIr4Ge3", "space_group": "P-4m2", "property": "relaxed structure and formation energy", "method": {"name": "r²SCAN", "program": "our DFT code", "known_error": "On magnetic metals in our tests, it missed measured formation enthalpies by 0.08 eV per atom and volumes by 2% on average. Its competing phases and elements may have used any of our builds. Put on one zero, their energies agreed within 0.13 meV per atom in nine of ten, but about one magnetic run in fifty ended in another state."}, "notes": ["A learned potential took the relaxation's first steps, and DFT finished it. No distortion of lower symmetry was looked for, except any that an order of spins or orbitals brings, so the crystal may be unstable against one.", "The values with spin–orbit coupling rest on a further run, with no atom moved and the spins started along c. All the others leave it out. In our tests on six compounds, our DFT code and VASP differed by 0.01 eV per atom on average in the coupling's effect on the formation energy.", "The hull is built from a list of measured and predicted phases of these elements, in the same method. Most of those were relaxed by a learned potential and then loosely by DFT, which in a few left the potential's cell as it was.", "In our tests the cohesive energies of 22 transition metals missed by 0.4 eV per atom on average, and a compound carries its elements' errors in proportion.", "The states at the Fermi level are averaged over about 0.1 eV.", "A label such as Ir1 counts that element's sites, in the structure's order.", "The formation energy is relative to fcc Ca, antiferromagnetic δ-Mn (lower in r²SCAN than its usual form), fcc Ir and diamond Ge.", "Our list of phases has no other structure of this formula, so none was compared.", "A non-collinear magnetic order, of which none was calculated, may be lower.", "r²SCAN can give a metal moments that are too large, or that the real one lacks, and can choose the wrong order."], "values": {"formation_energy_eV_per_atom": -0.684, "energy_above_hull_meV_per_atom": 5, "cohesive_energy_eV_per_atom": 5.44, "band_gap_eV": 0.0, "states_at_fermi_level_per_eV_per_atom": 0.33, "unenhanced_sommerfeld_coefficient_mJ_per_K2_per_mol_of_atoms": 0.77, "density_g_per_cm3": 10.41, "volume_Å3_per_atom": 17.89, "magnetic_order": "antiferromagnetic", "kind_of_order_is_decided_in_this_method": true, "net_moment_μB_per_formula_unit": 0.0, "formation_energy_with_spin_orbit_eV_per_atom": -0.662, "band_gap_with_spin_orbit_eV": 0.0, "states_at_fermi_level_with_spin_orbit_per_eV_per_atom": 0.38, "dimensions_of_bonding": 3, "is_polar": false, "nearest_neighbours_Å": {"Ir–Ge": 2.45, "Mn–Ir": 2.5, "Ca–Ge": 3.19}, "neighbours": {"Ca": "6 Ge (4 at 3.19 and 2 at 3.34 Å), 8 Ir (4 at 3.19 and 4 at 3.29 Å) and 2 Mn at 3.34 Å [1 more Ge at 3.87 Å]", "Mn": "4 Ir at 2.50 Å, 4 Ge at 2.95 Å and 4 Ca at 3.34 Å [distorted cuboctahedron]", "Ir1 and Ir2": "4 Ge at 2.47 Å, 4 Ir at 2.95 Å and 4 Ca at 3.29 Å", "Ir3": "3 Ge (1 at 2.45 and 2 at 2.50 Å), 2 Mn at 2.50 Å and 4 Ca at 3.19 Å", "Ge1": "4 Ir at 2.50 Å, 4 Mn at 2.95 Å and 4 Ca at 3.34 Å [distorted cuboctahedron]", "Ge2": "5 Ir (1 at 2.45 and 4 at 2.47 Å) and 4 Ca at 3.19 Å"}, "shortest_distances_of_other_pairs_Å": {"Ge–Ge": 3.96}, "lowest_mixture_of_other_formulas": [{"formula": "Ca3Ir4Ge4", "space_group": "I-43m", "share_of_atoms": 0.55, "formation_energy_eV_per_atom": -0.747, "structure_is_from": "the Materials Project"}, {"formula": "CaIr2Ge2", "space_group": "I4/mmm", "share_of_atoms": 0.25, "formation_energy_eV_per_atom": -0.736, "structure_is_from": "the Materials Project"}, {"formula": "MnIr", "space_group": "P4/mmm", "share_of_atoms": 0.2, "formation_energy_eV_per_atom": -0.471, "structure_is_by_analogy": true}], "energy_above_that_mixture_meV_per_atom": 5}, "structure": {"cell": {"a": 4.166, "c": 10.311}, "sites": [["Ca", "2g", 0, 0.5, 0.2532], ["Mn", "1a", 0, 0, 0], ["Ir", "1c", 0.5, 0.5, 0.5], ["Ir", "1d", 0, 0, 0.5], ["Ir", "2g", 0, 0.5, 0.8663], ["Ge", "1b", 0.5, 0.5, 0], ["Ge", "2g", 0, 0.5, 0.6285]], "relaxed_in": "r²SCAN", "before_relaxation": {"source": "a calculated one from the Alexandria database", "space_group": "P-4m2", "cell": {"a": 4.151, "c": 10.586}, "sites": [["Ca", "2g", 0, 0.5, 0.2531], ["Mn", "1a", 0, 0, 0], ["Ir", "1c", 0.5, 0.5, 0.5], ["Ir", "1d", 0, 0, 0.5], ["Ir", "2g", 0, 0.5, 0.8633], ["Ge", "1b", 0.5, 0.5, 0], ["Ge", "2g", 0, 0.5, 0.6295]]}}, "run_times": {"relaxation_and_ground_state": ["The learned potential PET-OMat, first guess at the structure, which DFT may not use (10 atoms): 12 s on 4 vCPUs (AMD EPYC).", "Our DFT code, r²SCAN single point, 4 runs (10 atoms, spin-polarised): from 17 s (64 k-points) to 62 s (486 k-points) on 4 vCPUs (AMD EPYC), summing to 2.3 min.", "Our DFT code, r²SCAN single point, 9 runs (spin-polarised): from 14 s (20 atoms, 128 k-points, light settings) to 1.9 min (40 atoms, 128 k-points, light settings) on 16 vCPUs (AMD EPYC), summing to 5.8 min.", "Our DFT code, r²SCAN relaxation, 3 runs (spin-polarised, 5 steps): from 20 s (10 atoms, 256 k-points) to 2.4 min (40 atoms, 72 k-points) on 16 vCPUs (AMD EPYC), summing to 3.4 min.", "Our DFT code, r²SCAN single point with band energies (20 atoms, 294 k-points, bands at 72 k-points, spin-polarised): 79 s on 16 vCPUs (AMD EPYC).", "Our DFT code, r²SCAN single point with density of states (20 atoms, 75 k-points, 600-point k-mesh for the density of states, spin-polarised): 53 s on 16 vCPUs (AMD EPYC).", "Our DFT code, r²SCAN+SOC single point with density of states (20 atoms, 75 k-points, 600-point k-mesh for the density of states): 98 s on 16 vCPUs (AMD EPYC).", "Together these used 3.6 vCPU-hours."]}}